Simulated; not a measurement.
{"material": "amorphous MgAl₂O₄", "defect": "interstitial F", "method": "These results are calculated by density functional theory, in the hybrid HSE06 unless a key names another functional. The film is modelled by 6 periodic cells, with no surface, which were chosen from 8 for a low energy and a wide gap. First the learned potential PET-MAD-S 1.6 quenched them from the melt at about 60 K/ps, with springs to keep hot anions from pairing. r²SCAN then aged each by keeping whichever of over 100 local disturbances lowered it, and r²SCAN+rVV10 relaxed it to zero stress. Plain r²SCAN then relaxed its atoms once more. Each site is a random hollow of a cell. The film only relaxes about the defect, and isn't melted or annealed with it, so an impurity that was there during growth may be bonded otherwise. The search can move the defect by a bond or more, and to another place at each charge. Our plane-wave PAW DFT code relaxed each charge at fixed volume and spin, first in r²SCAN (500 eV) from distorted starts and from the neighbouring charges' structures, and then in HSE06 (450 eV) from the best of those, at the k-point (¼, ¼, ¼), with Γ too for the band edges. Spin–orbit coupling and zero-point motion are left out. Charged cells have Kumagai and Oba's correction, and vertical levels that of Gake et al., both in our own code, with the film's dielectric constants from perturbation theory in r²SCAN, at Γ in one to three of its cells.", "known_error": "In our tests, mostly on vacancies, H and main-group guests in oxides and nitrides, a site's thermodynamic level in HSE06 moved by 0.05 eV in VASP at the same structures (root mean square), by 0.2 in a cell four times as large, and by 0.2 with 60% more starts, which moved a mean of six sites by 0.1. Most hardly moved, and a few by 1 eV or more. Those starts moved HSE06's vertical levels by 0.4 eV, and formation energies in both HSE06 and r²SCAN by 0.2, apart from two sites in Si₃N₄. Where we compared them, HSE06's gaps of such cells lay from about 1.5 eV under measured ones (SiO₂ and AlN) to about 1 over (Nb₂O₅), so whether a level near an edge is in a real film's gap isn't settled.", "check_against_measurements": "In HSE06, eleven vertical levels in amorphous oxides were 0.9 eV from measured absorption, photoemission and detrapping energies (root mean square), which misses our bar of 0.6, though an absorption also has the attraction that these leave out. The error in a change was 1.2 eV, against 2.1 for predicting none. HSE06's thermodynamic levels in two silicate glasses failed against redox potentials in melts: under 80% of pairs were in order, and changes were worse than predicting none. A melt compensates each charge and these cells don't, and the errors follow the defect's charge, by about 1 eV for each unit.", "definitions": "A level is the Fermi level at which two relaxed charges are equal in energy, whatever barrier lies between them. A vertical level keeps the atoms of its first charge, and has no attraction between electron and hole. Each method's edges are its own highest filled and lowest empty levels of the same cell with nothing added. They can be tail states, and they and the film's own traps can lie on the miscoordinated atoms that a fast quench leaves. U is the level at which a charge gains an electron less that at which it loses one. It is given only at sites where every carrier is on or beside the defect, so its mean needn't be the difference of the mean levels. A carrier counts as spread if under about half of it lies in a sphere of 15 atoms' volume. So small a cell can't hold a shallow, hydrogen-like state. A state with no unpaired electron is spin-restricted. Each method has its own state of each charge, which is the lowest that it found, except that one with a spread carrier has to be 0.7 eV lower to count, and one with a carrier trapped elsewhere 0.5 eV. Charges that weren't tried can be lower, as the film itself can trap further carriers. A bond is any contact within 0.45 Å of the covalent radii's sum that no third atom bridges at over 80°. Formation energies have the Fermi level at the method's own valence edge, and exchange atoms with F₂ molecules. They leave out what the glass itself gained, where undoing the defect shows a gain. An atom's spin or share is that in its Voronoi cell.", "charges_tried": ["0", "−1"], "site": "5 of 6", "place_angstrom": [3.27, 5.83, 4.86], "the_host_cells_atoms_by_number_of_bonds_in_r2scan": {"Al": {"4": 20, "5": 8, "6": 2}, "Mg": {"4": 2, "5": 10, "6": 3}, "O": {"2": 1, "3": 31, "4": 27, "5": 1}}, "structure_before_relaxing_made_from_the_r2scan_host": {"lattice_angstrom": [[10.273, 0.013, -0.194], [0.013, 10.474, -0.125], [-0.193, -0.126, 10.671]], "positions_angstrom": {"Al1": [0.0, 4.63, 5.77], "Al2": [-0.74, 8.29, 9.81], "Al3": [2.14, 2.19, 1.51], "Al4": [6.26, 0.18, 3.02], "Al5": [10.37, 5.87, 7.88], "Al6": [6.32, 7.61, 3.11], "Al7": [8.72, 0.2, 7.76], "Al8": [4.37, 4.16, 2.86], "Al9": [6.76, 8.3, 8.39], "Al10": [1.55, 3.83, 8.98], "Al11": [5.76, 2.62, 5.35], "Al12": [2.84, 1.79, 7.32], "Al13": [0.47, 4.34, 3.22], "Al14": [10.03, 9.59, 5.13], "Al15": [5.67, 7.75, 0.19], "Al16": [7.42, 4.69, 3.81], "Al17": [0.39, 2.0, 6.72], "Al18": [4.22, 7.07, 7.0], "Al19": [1.99, 5.23, 0.73], "Al20": [8.89, 7.08, 4.88], "Al21": [1.87, 9.85, 3.3], "Al22": [3.37, 7.09, 2.07], "Al23": [8.21, 9.26, 1.19], "Al24": [4.04, 2.25, 9.88], "Al25": [7.39, 5.6, 9.56], "Al26": [3.21, 9.49, 5.88], "Al27": [6.65, 3.67, 0.79], "Al28": [2.37, 7.4, 9.91], "Al29": [8.36, 1.2, 10.35], "Al30": [5.61, 0.79, 7.33], "Mg31": [6.28, 5.41, 6.61], "Mg32": [3.41, 10.07, 0.82], "Mg33": [1.05, 0.64, 9.88], "Mg34": [7.96, 3.09, 7.39], "Mg35": [3.9, 9.6, 8.66], "Mg36": [5.98, 0.21, 10.63], "Mg37": [9.9, 3.89, 0.16], "Mg38": [1.71, 7.2, 4.77], "Mg39": [6.58, 9.02, 5.76], "Mg40": [1.33, 8.95, 7.93], "Mg41": [2.93, 4.34, 5.94], "Mg42": [3.59, 1.8, 4.21], "Mg43": [4.37, 4.91, 9.1], "Mg44": [9.98, 1.05, 2.37], "Mg45": [0.39, 7.25, 2.09], "O46": [5.7, 1.5, 4.0], "O47": [10.15, 7.26, 3.76], "O48": [1.33, 4.84, 7.26], "O49": [9.46, 6.09, 6.3], "O50": [1.82, 7.02, 0.8], "O51": [4.99, 0.96, 9.04], "O52": [2.54, 5.44, 9.72], "O53": [7.84, 9.97, 10.31], "O54": [6.24, 9.16, 3.88], "O55": [4.87, 9.74, 6.64], "O56": [8.09, 7.31, 9.12], "O57": [8.47, 1.66, 8.68], "O58": [9.7, 8.46, 0.71], "O59": [0.56, 7.33, 8.94], "O60": [0.38, 5.21, 1.72], "O61": [7.21, 9.8, 7.57], "O62": [4.3, 3.75, 4.61], "O63": [-0.16, 4.63, 9.3], "O64": [9.19, 4.47, 3.9], "O65": [2.23, 8.13, 3.03], "O66": [3.18, 5.26, 2.06], "O67": [3.04, 1.4, 0.02], "O68": [9.75, 0.51, 6.35], "O69": [9.53, 3.25, 6.27], "O70": [-0.35, 9.75, 8.82], "O71": [7.2, 2.04, 0.5], "O72": [3.58, 2.65, 2.39], "O73": [1.2, 8.77, 5.97], "O74": [5.58, 8.85, 9.58], "O75": [4.86, 6.79, 2.92], "O76": [3.26, 3.12, 8.54], "O77": [2.59, 0.02, 7.49], "O78": [5.27, 10.39, 1.46], "O79": [1.7, 3.54, 0.2], "O80": [7.38, 6.5, 4.08], "O81": [0.81, 2.7, 2.74], "O82": [6.86, 1.73, 6.55], "O83": [6.26, 4.2, 2.49], "O84": [1.39, 5.01, 4.65], "O85": [1.92, 0.38, 2.01], "O86": [6.06, 7.38, 7.02], "O87": [0.24, 10.21, 3.8], "O88": [3.47, 7.71, 5.59], "O89": [10.11, 1.62, 0.37], "O90": [4.01, 7.94, 0.6], "O91": [4.95, 3.56, 10.54], "O92": [1.08, 2.06, 8.36], "O93": [7.18, 4.68, 8.12], "O94": [6.96, 7.98, 1.43], "O95": [2.16, 9.3, 9.86], "O96": [4.42, 1.91, 6.47], "O97": [6.82, 4.07, 5.32], "O98": [4.34, 5.33, 7.08], "O99": [3.04, -0.04, 4.55], "O100": [5.75, 6.18, 9.93], "O101": [3.27, 7.72, 8.31], "O102": [1.92, 2.39, 5.91], "O103": [8.03, 0.1, 2.45], "O104": [8.56, 8.67, 5.49], "O105": [8.01, 4.65, 0.22], "F106": [3.27, 5.83, 4.86]}}, "gap_in_hse06_ev": 5.15, "gap_in_r2scan_ev": 4.05, "levels": [{"charges": "0/−1", "above_valence_edge_in_hse06_ev": 1.06, "below_conduction_edge_in_hse06_ev": 4.09, "above_valence_edge_in_r2scan_ev": 0.32, "notes_on_hse06": ["Here the spin changes on the atoms beside the F, and hardly on the F itself."]}], "vertical_levels": [{"from_charge": "0", "to_charge": "−1", "above_valence_edge_in_hse06_ev": 3.23, "below_conduction_edge_in_hse06_ev": 1.92}], "states_in_hse06": [{"charge": "0", "unpaired_electrons": 1, "carriers": "on or beside the defect", "lowest_of_the_charges_tried_at_fermi_levels": "below 1.06 eV", "formation_energy_in_hse06_ev": -1.15, "formation_energy_in_r2scan_ev": -1.47, "bonds_of_the_added_F": "Al at 1.81 Å", "atoms_with_most_spin": [{"atom": "O62", "spin": 0.8, "from_the_added_atom_angstrom": 2.3, "bonds": "Al at 1.87, Al at 2.06, Mg at 2.12 Å"}, {"atom": "O72", "spin": 0.12, "from_the_added_atom_angstrom": 3.5, "bonds": "Al at 1.79, Al at 1.80, Mg at 1.95 Å"}], "other_minima": [{"uncorrected_energy_over_this_in_hse06_ev": 0.08, "unpaired_electrons": 1}], "unpaired_electrons_tried_in_either_method": [1], "starts": {"HSE06": 2, "r²SCAN": 21}, "largest_force_ev_per_angstrom": 0.032, "relaxed_positions_of_atoms_that_moved_over_0.15_angstrom": {"Al4": [6.47, 0.01, 3.06], "Al6": [6.45, 7.53, 3.01], "Al8": [4.42, 4.37, 2.97], "Al9": [6.69, 8.21, 8.49], "Al11": [5.83, 2.36, 5.39], "Al12": [2.98, 1.78, 7.25], "Al15": [5.61, 7.68, 0.38], "Al22": [3.33, 7.2, 1.88], "Al23": [8.36, 9.27, 1.14], "Al30": [5.72, 0.65, 7.44], "Mg42": [4.08, 1.13, 3.23], "O46": [5.9, 1.35, 3.98], "O54": [6.29, 9.0, 3.89], "O58": [9.84, 8.52, 0.62], "O62": [4.28, 3.49, 4.62], "O72": [3.67, 2.84, 2.38], "O75": [5.1, 7.05, 2.08], "O78": [5.2, 10.47, 1.64], "O82": [7.01, 1.49, 6.55], "O85": [2.23, 0.5, 2.17], "O90": [3.86, 8.1, 0.37], "O92": [0.96, 2.11, 8.49], "O94": [7.17, 8.03, 1.41], "O95": [2.05, 9.39, 9.77], "O96": [4.62, 1.87, 6.64], "O97": [6.75, 3.91, 5.32], "O99": [3.2, -0.05, 4.55], "F106": [4.85, 5.65, 4.17]}}, {"charge": "−1", "unpaired_electrons": 0, "lowest_of_the_charges_tried_at_fermi_levels": "above 1.06 eV", "formation_energy_in_hse06_ev": -0.09, "formation_energy_in_r2scan_ev": -1.15, "correction_included_in_hse06_ev": 0.13, "bonds_of_the_added_F": "Al at 1.97, Mg at 2.14, Mg at 2.14 Å", "other_minima": [{"uncorrected_energy_over_this_in_hse06_ev": 0.07, "unpaired_electrons": 0}], "unpaired_electrons_tried_in_either_method": [0], "starts": {"HSE06": 2, "r²SCAN": 15}, "largest_force_ev_per_angstrom": 0.025, "relaxed_positions_of_atoms_that_moved_over_0.15_angstrom": {"Al9": [6.72, 8.38, 8.59], "Al15": [5.62, 7.72, 0.51], "Mg31": [6.24, 5.54, 6.53], "Mg39": [6.47, 8.78, 5.8], "O64": [9.27, 4.3, 3.92], "O74": [5.53, 8.88, 9.76], "O75": [5.09, 7.03, 2.27], "O80": [7.74, 6.41, 3.68], "O86": [5.97, 7.41, 7.34], "O90": [3.87, 8.05, 0.47], "O94": [7.12, 8.07, 1.48], "O100": [5.72, 6.2, 10.1], "F106": [5.84, 6.91, 4.95]}}]}